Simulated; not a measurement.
{"formula": "Ba8IrPdPt2", "space_group": "Cmmm", "property": "Mössbauer parameters", "of": {"nucleus": "193Ir"}, "method": {"name": "r²SCAN", "program": "dft", "known_error": "These runs use's own PAW data, which differ from the ground state's."}, "notes": ["Spin–orbit coupling is left out, which can move the gradients at and beside Ir and Pt. In our tests it moved some heavy elements' by next to nothing, and Bi's in Bi₂Se₃ by over half."], "structure": {"cell": {"a": 10.567, "b": 10.579, "c": 9.262}, "sites": [["Ba", "4g", 0.2933, 0, 0], ["Ba", "4h", 0.3035, 0, 0.5], ["Ba", "8n", 0, 0.1984, 0.2407], ["Ir", "2a", 0, 0, 0], ["Pd", "2d", 0, 0, 0.5], ["Pt", "4l", 0, 0.5, 0.2486]], "relaxed_in": "r²SCAN", "starting_structure": "a calculated one from the Alexandria database"}, "values": {"sites": {"Ir": {"isomer_shift_mm_per_s": 3.03, "quadrupole_splitting_mm_per_s": -0.7, "Vzz_1e21_V_per_m2": -4.18, "asymmetry": 0.74, "Vzz_axis": "along b"}}}, "ground_state": {"method": "r²SCAN", "program": "dft", "energy_above_hull_meV_per_atom": 18, "magnetic_order": "none"}, "notes_on_the_results": {"notes": ["The parameters are for atoms at rest. Velocities are for the γ ray of 73 keV. The splitting has the sign of eQVzz, for the ground level's tabulated quadrupole moment Q of +751 mb (Stone, IAEA, INDC(NDS)-0833, 2021).", "By Löwdin's projections in the DFT code, Ir's d orbitals hold 8.36 electrons, and dxy + dx²−y² − (dxz + dyz)/2 − dz² is 0.00, with z along the axis of Vzz. These counts move charge from anions to cations, so they compare only between sites with like neighbours, and to about 0.03 electron. A positive imbalance makes Vzz more positive, but uneven p orbitals, which aren't counted, often outweigh it.", "The isomer shift is against Ir metal, from the density at the nucleus by a straight line that is fitted to the measured shifts of 7 sites. So few sites make the known error itself unsure, and five of them are complex ions, which we calculated in salts of our own choice.", "The remaining notes are on the crystal's structure and ground state.", "The crystal's relaxation began in space group P2/m with 12 atoms in the primitive cell, and ended within 0.03 Å of the higher symmetry of space group Cmmm."]}, "run_times": {"this_property": ["r²SCAN single point with electric field gradients (12 atoms, 360 k-points): 2.8 min on 4 vCPUs (Intel Xeon).", "r²SCAN single point with electric field gradients on a coarser k-mesh as a check (12 atoms, 200 k-points): 1.9 min on 4 vCPUs (Intel Xeon).", "r²SCAN single point (12 atoms, 200 k-points): 32 s on 16 vCPUs (AMD EPYC).", "Together these used 27 vCPU-minutes."]}}